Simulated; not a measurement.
{"material": "amorphous Al₄₀Y₃₇Si₂₃ oxide", "family": "silicate, aluminate and oxynitride glasses", "design": {"Al": 40, "Mg": 0, "Sr": 0, "La": 0, "Y": 37, "Sc": 0, "Ta": 0, "Ti": 0, "nitrogen": 0}, "nominal_atomic_percent": {"Al": 15.3, "Y": 14.15, "Si": 8.79, "O": 61.76}, "method": "A learned potential (a NEP fitted to r²SCAN) cooled 16 melts of about 401 atoms from 3504 K at 7 K/ps in LAMMPS. Anions were kept from pairing in the melts, and any percentage of N in the name is of the anions. The densities and neighbours are the potential's, at 300 K, over the 16 that stayed amorphous. The mean coordination counts the anions around a cation, which lie within 2.4 Å of Al, 2.1 Å of Si and 3 Å of Y. The neighbours are counted in the same way. The rest are means over small cells, which the potential quenched faster. r²SCAN in the DFT code relaxed the atoms without spin, in a cell whose volume the potential had set, and HSE06 was run on the result. A gap lies between a cell's highest filled and lowest empty levels at Γ, so tail and defect states count. The formation energy is from the elements' crystals and O₂ and N₂ molecules, with no correction. The quench is many orders of magnitude faster than any real melt's, and the glass has no hydrogen or pores, so a deposited film may be denser or lighter. This composition may crystallise or unmix when it is really melted.", "check_against_measurements": {"summary": "This method's density was compared with 56 measurements on bulk silicate, aluminate and oxynitride glasses, of which 23 were new after the potential's last refit. It was 4% low on average and 11% low at worst, in the only glass with Ta, and a change between two glasses was off by 3.7% (root mean square). Only one glass had Ti, and every one with nitrogen also had Mg, Sr, Sc, Y or La. The number density is the same quantity over the known mean mass, so it has the same errors. No deposited film was compared, and nor was any gap, formation energy or coordination number.", "properties": {"density": {"bar": "met", "least_change_taken_as_resolved": "8%"}, "number density": {"bar": "met", "least_change_taken_as_resolved": "8%"}}}, "density_g_per_cm3": {"mean": 3.732, "standard_error": 0.013}, "atoms_per_nm3": {"mean": 77.347, "standard_error": 0.27}, "mean_coordination": {"mean": 5.12, "standard_error": 0.014}, "formation_energy_ev_per_atom": {"mean": -3.345, "standard_error": 0.006}, "r2scan_gap_ev": {"mean": 4.541, "standard_error": 0.1}, "hse06_gap_ev": {"mean": 5.593, "standard_error": 0.095}, "each_glass_density_g_per_cm3": [3.829, 3.713, 3.777, 3.761, 3.736, 3.681, 3.68, 3.714, 3.664, 3.799, 3.685, 3.782, 3.719, 3.683, 3.686, 3.809], "neighbours": {"Al": {"O": {"number": 4.296, "distance_angstrom": 1.806}}, "Si": {"O": {"number": 4.005, "distance_angstrom": 1.636}}, "Y": {"O": {"number": 6.705, "distance_angstrom": 2.38}}}, "small_cells": {"asked": 6, "relaxed": 6, "with_hse06": 6, "whose_relaxation_ended_early": 0, "with_crystalline_order": 0}, "run_times": ["a learned potential's quench at 7 K/ps in LAMMPS, 4 melts to a run, 4 runs (400 atoms): 2,540 to 4,407 s each on 4 vCPUs (AMD EPYC, Intel Xeon).", "a learned potential's quench of 6 small cells in LAMMPS (81 atoms): 228 s on 4 vCPUs (AMD EPYC).", "r²SCAN relaxation, 6 runs (81 atoms): 26 to 80 s each on 16 vCPUs (AMD EPYC, Intel Xeon).", "r²SCAN single point, 6 runs (81 atoms): 8 to 11 s each on 16 vCPUs (AMD EPYC, Intel Xeon).", "HSE06 single point, 6 runs (81 atoms): 16 to 37 s each on 16 vCPUs (AMD EPYC, Intel Xeon)."]}